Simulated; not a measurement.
{"property": "formation energy and charge levels of a defect in a 2D semiconductor or insulator", "host": "monolayer MoTe₂ (2H)", "formula": "MoTe2", "defect": "Pb on a site of Te", "symbol": "Pb_Te", "series": ["Atoms on a site of Te, in monolayer MoTe₂, with what is put in changing", "Monolayers with Pb on the site of an anion, with the host changing"], "method": "Plane-wave PAW DFT in our DFT code, on a free-standing monolayer that repeats only in its plane, with no symmetry and no vibrations. r²SCAN+rVV10 made 81 rough relaxations in a cell of 36 sites at one k-point, from different sites, remade bonds, random moves and net spins, and from the lowest neutral shapes among 120 relaxations in the learned potential PET-MAD and in another. r²SCAN+rVV10 relaxed the lowest few at each charge in the main cell of 108 sites at Γ, and HSE06, which has no dispersion here, relaxed the lowest few of those, and each charge's shape at the next. r²SCAN+rVV10 also tried HSE06's lowest. rev-vdW-DF2 relaxed only r²SCAN+rVV10's lowest, or failing that HSE06's. Each of these three functionals has its own lattice, which is held. Forces were brought under 0.025 eV/Å. The charges from −2 to +2 were tried. The screened hybrid is a single point on HSE06's structure. It is r²SCAN with a share of exact exchange that follows the sheet's calculated screening, from 5% at short range to 100% at long range. Spin–orbit coupling is only in the values that name it, which are single points with any moment along the normal. Each listed charge's lowest state in the main cell was tested by our DFT code's search for lower electronic states. A charged cell is corrected to a lone defect by our own form of the dielectric-slab correction (after Komsa and others, Phys. Rev. X 4, 031044), with r²SCAN+rVV10's static polarisabilities and the far atoms' potentials.", "lab_check_and_known_error": "This kind missed its lab check for levels, sites and ionisation energies, and passed it for the type of doping. The levels were measured by tunnelling in Mo and W dichalcogenides on substrates, while these sheets are free, and are themselves uncertain by 0.1 to 0.35 eV. With spin–orbit shifts added, HSE06's one-electron levels missed 21 measured depths by 0.30 eV on average (14% of the gap, against a mark of 10%), mostly by being shallower, and ordered 87% of clearly different pairs rightly. Its charge transition levels missed 12 by 0.29 eV (15%), the screened hybrid's by 0.27 (14%), and both ordered only 55% rightly. HSE06 had the measured type of doping in 24 of 26 cases, and the site, shape or spin in 10 of 14, some of them measured on thicker crystals, and two hosts' ionisation energies missed by 3% on average. Before doubtful measurements were set aside those were 25 of 29, 10 of 15 and, for three hosts, 6%. No formation energy was checked against a measurement. In r²SCAN+rVV10, and mostly in Mo and W dichalcogenides, a cell about twice as large moved formation energies and levels by 0.02 eV on average (under 1% of the mean energy or gap), though a shallow carrier's can move by 0.2. In that functional VASP repeated 49 formation energies to 0.02 eV on average (0.7% of their mean size), and 99 levels to under 0.01 eV (0.3% of the gap). In 59 cases from across this kind, a search with three times the starts found an HSE06 state that was over 0.1 eV lower (4% of a typical gap) at 10 of 195 charges, by up to 0.85 eV, though at none in a Mo or W dichalcogenide.", "definitions": "A defect counts as named while its guests stay near their sites and no other atom leaves its own by most of a bond. Other defects of the same atoms, such as swaps, weren't searched in full. Charge transition levels are thermodynamic, between the lowest shapes and spins found at each charge, and include the weakly screened energy of charging a sheet in vacuum. Of the band gaps, only the screened hybrid's and G₀W₀'s have that energy too, so a level just beyond another method's edge (a negative depth) can be inside a free sheet's gap. The screened hybrid's depths can be a few tenths of an eV too large, as its gap is mostly wider than G₀W₀'s and lacks spin–orbit coupling. A substrate or a dielectric would narrow the gap, and make donors and acceptors shallower. A carrier spreads over the cell if its mean weight on the outer half of the atoms is over 60% of that on all. A charge that is only such a carrier isn't counted, and a method that doesn't hold a charge has no value for its levels. A defect that is positive at mid-gap acts as a donor, and one that is negative as an acceptor, while a neutral one may still be a deep trap. There two charges are given where a level lies within 0.1 eV, and a neutral defect's spread carrier counts as given up. The screening length is 2π times the in-plane polarisability. One-electron levels are Kohn–Sham eigenvalues above that method's valence band, aligned by the far atoms with no charge correction. They're among the ten bands on either side of the last filled one, less those that spread over the cell. Without spin or spin–orbit coupling each holds two electrons. HSE06's solid reservoirs have r²SCAN+rVV10's cells, which are scaled to its own minimum unless they hold layers, chains or molecules. In a limit that is rich in one of the host's elements, the monolayer sets the other's, and no further compound is considered. A method in which the monolayer is unstable against its elements has no such limits. Heights count from the bent sheet, and nearest atoms are in Å from the defect's middle, with z along the normal. Moments are Hirshfeld's. A small v is a vacancy.", "notes": ["In HSE06 the level to the charge +2 lies well inside the valence band, and isn't listed.", "In HSE06 the charge +1 is stable over less than 0.15 eV, which is within the method's error."], "host_values": {"lattice_constants_Å": {"HSE06": [3.512], "r²SCAN+rVV10": [3.54], "rev-vdW-DF2": [3.538]}, "bonds_in_HSE06_Å": {"Mo–Te": [2.7]}, "band_gap_eV": {"HSE06": 1.57, "screened hybrid": 1.9, "r²SCAN+rVV10": 1.17, "rev-vdW-DF2": 1.11, "r²SCAN+rVV10 with spin–orbit coupling": 1.04, "G₀W₀ from r²SCAN, on HSE06's structure": 1.67}, "valence_band_from_the_vacuum_eV": {"HSE06": -5.22, "screened hybrid": -5.4, "r²SCAN+rVV10": -5.08, "rev-vdW-DF2": -5.08, "r²SCAN+rVV10 with spin–orbit coupling": -4.95}, "static_screening_length_in_r²SCAN+rVV10_Å": 67.6, "carriers_trapped_by_the_perfect_sheet": {"about": "In the same cells and methods, the sheet with no defect was searched for a pair of holes or of electrons that traps itself, from joined atoms and broken bonds, and in HSE06 for a single carrier, from a few distortions. A positive depth means that they are lower trapped than in the band, and a negative one that the state is metastable. No barrier to trapping was calculated, and none of this was checked against a measurement.", "states": [{"carriers": "an electron", "structure_in_HSE06": "No bond is made or broken. The largest moment is 0.78 μB, on Mo.", "transition": "(0/-1)", "below_the_conduction_band_eV": {"HSE06": -0.06, "screened hybrid": 0.02}}, {"carriers": "two electrons", "structure_in_HSE06": "No bond is made or broken. The largest moment is 0.80 μB, on Mo.", "transition": "(0/-2)", "below_the_conduction_band_eV": {"HSE06": -0.33, "screened hybrid": -0.24}}]}, "formation_energy_eV_per_formula_unit": {"HSE06": -1.0, "r²SCAN+rVV10": -0.66, "rev-vdW-DF2": -0.53}}, "formation_energy_when_neutral_eV": {"from fcc Pb and solid Te (P3_121)": {"HSE06": 2.06, "r²SCAN+rVV10": 2.04, "rev-vdW-DF2": 2.05}, "on the two limits": "They are lower bounds, since a guest's own compounds with the host's elements may form first, which can raise them by several eV.", "Mo-rich, with Pb from fcc Pb": {"HSE06": 1.56, "r²SCAN+rVV10": 1.71, "rev-vdW-DF2": 1.78}, "Te-rich, with Pb from fcc Pb": {"HSE06": 2.06, "r²SCAN+rVV10": 2.04, "rev-vdW-DF2": 2.05}}, "charge_with_the_Fermi_level_at_mid_gap": {"HSE06": "0", "screened hybrid": "0", "r²SCAN+rVV10": "0", "rev-vdW-DF2": "0"}, "charges_stable_within_the_gap": {"HSE06": [1, 0, -1], "screened hybrid": [1, 0, -1]}, "charge_transition_levels": [{"transition": "(+1/0)", "from_the_vacuum_eV": {"HSE06": -5.08, "screened hybrid": -5.04, "r²SCAN+rVV10": -5.08, "rev-vdW-DF2": -5.01, "r²SCAN+rVV10 with spin–orbit coupling": -5.05}, "above_the_valence_band_eV": {"HSE06": 0.14, "screened hybrid": 0.36, "r²SCAN+rVV10": 0.0, "rev-vdW-DF2": 0.07, "r²SCAN+rVV10 with spin–orbit coupling": -0.1}, "below_the_conduction_band_eV": {"HSE06": 1.43, "screened hybrid": 1.54, "r²SCAN+rVV10": 1.18, "rev-vdW-DF2": 1.04, "r²SCAN+rVV10 with spin–orbit coupling": 1.14}}, {"transition": "(0/-1)", "from_the_vacuum_eV": {"HSE06": -4.16, "screened hybrid": -4.15, "r²SCAN+rVV10": -4.23, "rev-vdW-DF2": -4.31, "r²SCAN+rVV10 with spin–orbit coupling": -4.24}, "above_the_valence_band_eV": {"HSE06": 1.05, "screened hybrid": 1.25, "r²SCAN+rVV10": 0.85, "rev-vdW-DF2": 0.77, "r²SCAN+rVV10 with spin–orbit coupling": 0.71}, "below_the_conduction_band_eV": {"HSE06": 0.52, "screened hybrid": 0.65, "r²SCAN+rVV10": 0.33, "rev-vdW-DF2": 0.34, "r²SCAN+rVV10 with spin–orbit coupling": 0.33}}, {"transition": "(-1/-2)", "from_the_vacuum_eV": {"HSE06": -3.5, "screened hybrid": -3.48, "r²SCAN+rVV10": -3.57, "rev-vdW-DF2": -3.63, "r²SCAN+rVV10 with spin–orbit coupling": -3.54}, "above_the_valence_band_eV": {"HSE06": 1.72, "screened hybrid": 1.92, "r²SCAN+rVV10": 1.51, "rev-vdW-DF2": 1.45, "r²SCAN+rVV10 with spin–orbit coupling": 1.41}, "below_the_conduction_band_eV": {"HSE06": -0.15, "screened hybrid": -0.02, "r²SCAN+rVV10": -0.33, "rev-vdW-DF2": -0.34, "r²SCAN+rVV10 with spin–orbit coupling": -0.37}, "notes_on_the_results": {"caution": ["In HSE06 and the screened hybrid the perfect sheet's own level for trapped electrons is deeper than this one or within 0.2 eV of it, so in this step the defect holds them little better, if at all."]}}], "agreement_of_the_methods": "HSE06, r²SCAN+rVV10 and rev-vdW-DF2 agree on the sign of the formation energy from the elements, and span 0.02 eV, or 1% of the largest. HSE06, screened hybrid, r²SCAN+rVV10 and rev-vdW-DF2 agree on its charge at mid-gap. From the vacuum, the 4 functionals' (+1/0) levels span 0.07 eV, or 4% of HSE06's gap. From the vacuum, the 4 functionals' (0/-1) levels span 0.16 eV, or 10% of HSE06's gap. From the vacuum, the 4 functionals' (-1/-2) levels span 0.15 eV, or 10% of HSE06's gap.", "states": [{"charge": 1, "method": "HSE06", "net_spin_μB": 1, "structure": "One Pb lies 0.61 Å outwards from a site of Te, with 3 Mo at 3.09 and 3.12 (×2) Å.", "largest_moments_μB": ["Mo 0.57", "Mo 0.56", "Mo -0.29", "Pb 0.08", "Mo -0.08", "Mo -0.08", "Mo -0.08"], "Bader_charges_e": ["Pb +0.44"], "one_electron_levels_in_the_gap_eV": {"HSE06": ["0.00: up, filled, 67% on Mo, 29% on Te", "0.77: up, empty, 58% on Mo, 29% on Te, 13% on Pb", "0.80: down, empty, 57% on Mo, 29% on Te, 14% on Pb", "0.90: down, empty, 56% on Mo, 29% on Te, 15% on Pb"], "r²SCAN+rVV10 with spin–orbit coupling": ["0.31 (×2): empty", "0.45: empty"]}, "charge_correction_eV": 0.65, "nearest_atoms": ["Pb 0.00 0.00 2.34", "Mo -1.64 0.95 -0.09", "Mo 1.63 1.04 -0.11", "Mo -0.09 -1.93 -0.11", "Te -3.44 0.00 1.74", "Te -1.72 2.98 1.74", "Te 3.39 0.04 1.73", "Te 1.67 -2.95 1.73", "Te 1.70 3.02 1.76", "Te -1.76 -2.98 1.76", "Te -0.01 0.01 -1.97"]}, {"charge": 0, "method": "HSE06", "net_spin_μB": 2, "structure": "One Pb lies 0.51 Å outwards from a site of Te, with 3 Mo at 3.06 Å.", "largest_moments_μB": ["Mo 0.62", "Mo 0.62", "Mo 0.62", "Pb 0.15", "Mo -0.10", "Mo -0.10", "Mo -0.10"], "Bader_charges_e": ["Pb +0.34"], "one_electron_levels_in_the_gap_eV": {"HSE06": ["0.05 (×2): up, filled, 59% on Mo, 34% on Te, 7% on Pb", "1.06 (×2): down, empty, 55% on Mo, 28% on Te, 16% on Pb"], "r²SCAN+rVV10 with spin–orbit coupling": ["0.02: filled", "0.06: filled", "0.49: empty", "0.66: empty"]}, "nearest_atoms": ["Pb 0.00 0.00 2.25", "Mo 0.00 -1.96 -0.09", "Mo -1.70 0.98 -0.09", "Mo 1.70 0.98 -0.09", "Te 3.45 0.00 1.75", "Te -1.73 -2.99 1.75", "Te -3.45 0.00 1.75", "Te -1.72 2.99 1.75", "Te 1.72 -2.99 1.75", "Te 1.72 2.99 1.75", "Te 0.00 0.00 -1.91"], "next_states_found": [{"higher_by_eV": {"HSE06": 0.1}, "net_spin_μB": 0, "structure": "One Pb lies 0.50 Å outwards and 0.05 Å sideways from a site of Te, with 3 Mo at 3.00, 3.07 and 3.09 Å. Its moments are opposed (a broken-symmetry state), so this isn't a true gap between multiplets."}, {"higher_by_eV": {"HSE06": 0.17}, "net_spin_μB": 0, "structure": "One Pb lies 0.52 Å outwards and 0.05 Å sideways from a site of Te, with 3 Mo at 3.05 Å. Of the host's atoms, these have drawn together: Mo–Mo from 3.51 to 3.12 Å."}]}, {"charge": -1, "method": "HSE06", "net_spin_μB": 1, "structure": "One Pb lies 0.41 Å outwards from a site of Te, with 3 Mo at 3.00 Å.", "largest_moments_μB": ["Mo 0.61", "Mo 0.59", "Mo -0.22", "Mo -0.07", "Mo -0.07", "Mo -0.06", "Mo -0.06"], "Bader_charges_e": ["Pb +0.22"], "one_electron_levels_in_the_gap_eV": {"HSE06": ["0.22: up, filled, 60% on Mo, 33% on Te, 8% on Pb", "0.31: up, filled, 60% on Mo, 28% on Te, 11% on Pb", "0.49: down, filled, 58% on Mo, 29% on Te, 14% on Pb", "1.22: down, empty, 57% on Mo, 28% on Te, 16% on Pb"], "r²SCAN+rVV10 with spin–orbit coupling": ["0.21: filled", "0.26: filled", "0.37: filled", "0.73: empty"]}, "charge_correction_eV": 0.65, "nearest_atoms": ["Pb 0.00 0.00 2.16", "Mo -0.09 -1.99 -0.08", "Mo -1.77 0.92 -0.08", "Mo 1.74 1.00 -0.07", "Te 1.69 -2.98 1.73", "Te -1.74 2.95 1.74", "Te -1.79 -3.01 1.75", "Te -3.50 -0.05 1.75", "Te 1.74 2.99 1.76", "Te 3.46 0.01 1.76", "Te -0.02 -0.01 -1.87"]}, {"charge": -2, "method": "HSE06", "net_spin_μB": 0, "structure": "One Pb lies 0.31 Å outwards from a site of Te, with 3 Mo at 2.95 Å.", "Bader_charges_e": ["Pb +0.10"], "one_electron_levels_in_the_gap_eV": {"HSE06": ["0.09: filled, 42% on Mo, 38% on Pb, 20% on Te", "0.55 (×2): filled, 61% on Mo, 27% on Te, 12% on Pb"], "r²SCAN+rVV10 with spin–orbit coupling": ["0.45 (×2): filled", "0.53 (×2): filled"]}, "charge_correction_eV": 2.64, "nearest_atoms": ["Pb 0.00 0.00 2.07", "Mo 1.77 1.02 -0.06", "Mo 0.00 -2.04 -0.06", "Mo -1.77 1.02 -0.06", "Te -1.73 3.01 1.76", "Te 3.47 0.00 1.76", "Te 1.73 3.01 1.76", "Te -1.74 -3.01 1.76", "Te -3.47 0.00 1.76", "Te 1.74 -3.01 1.76", "Te 0.00 0.00 -1.80"]}], "lowest_neutral_shapes_of_the_search": [{"method": "r²SCAN+rVV10, roughly, in the small cell", "above_the_lowest_eV": 0.0, "net_spin_μB": 2, "structure": "One Pb lies 0.50 Å outwards from a site of Te, with 3 Mo at 3.05 Å."}, {"method": "r²SCAN+rVV10, roughly, in the small cell", "above_the_lowest_eV": 0.05, "net_spin_μB": 0, "structure": "One Pb lies 0.52 Å outwards and 0.05 Å sideways from a site of Te, with 3 Mo at 3.04 Å. Of the host's atoms, these have drawn together: Mo–Mo from 3.54 to 3.11 Å."}, {"method": "r²SCAN+rVV10, roughly, in the small cell", "above_the_lowest_eV": 0.52, "net_spin_μB": 0, "structure": "One Pb lies 0.30 Å inwards from a site of Te, with 3 Mo at 2.79 Å and 1 Te at 2.97 Å."}, {"method": "r²SCAN+rVV10, roughly, in the small cell", "above_the_lowest_eV": 1.82, "net_spin_μB": 0, "structure": "One Mo lies 0.32 Å along the normal and 1.26 Å sideways from a site of Mo, with 3 Mo at 2.51, 2.92 and 3.46 Å, 6 Te at 2.66, 2.76 (×2), 3.01, 3.07 and 3.40 Å and 1 Pb at 2.86 Å. From it, that site's other neighbours are 1 Te at 4.25 Å. One Pb lies 0.77 Å outwards and 0.30 Å sideways from a site of Te, with 3 Mo at 2.86, 3.10 and 3.30 Å and 2 Te at 3.27 and 3.37 Å. Those two sites are 2.72 Å apart."}], "run_times": ["r²SCAN+rVV10 single point in our DFT code (36 atoms): 14 s on 4 vCPUs (AMD EPYC).", "r²SCAN+rVV10 rough relaxations of the search, up to eight in turn, in our DFT code, 17 runs (36 atoms): 51 to 918 s each on 4 vCPUs (AMD EPYC 9755).", "relaxations with a learned potential, and not DFT (36 atoms): 2 s on one shared H100.", "relaxations with the learned potential PET-MAD, and not DFT (36 atoms): 67 s on 16 vCPUs (AMD EPYC).", "r²SCAN+rVV10 single point in our DFT code, 7 runs (108 atoms): 43 to 248 s each on 16 vCPUs (AMD EPYC, AMD EPYC 9755, Intel Xeon 6975P-C).", "r²SCAN+rVV10 relaxation in our DFT code, 7 runs (108 atoms): 101 to 339 s each on 16 vCPUs (AMD EPYC 9755, Intel Xeon 6975P-C).", "HSE06 single point in our DFT code (108 atoms): 14 s on one H100.", "HSE06 relaxation in our DFT code, 9 runs (108 atoms): 14 to 74 s each on one H100.", "HSE06 search for a lower electronic state in our DFT code, 5 runs (108 atoms): 53 to 108 s each on one H100.", "r²SCAN+rVV10 search for a lower electronic state in our DFT code, 6 runs (108 atoms): 608 to 1,854 s each on 16 vCPUs (AMD EPYC 9755).", "screened hybrid single point in our DFT code (108 atoms): 31 s on one H200.", "screened hybrid single point with a search for a lower electronic state in our DFT code, 5 runs (108 atoms): 59 to 157 s each on one H100.", "rev-vdW-DF2 single point in our DFT code (108 atoms): 26 s on 16 vCPUs (AMD EPYC).", "rev-vdW-DF2 relaxation with a search for a lower electronic state in our DFT code, 5 runs (108 atoms): 111 to 544 s each on 16 vCPUs (AMD EPYC 9755, Intel Xeon Platinum 8259CL).", "r²SCAN+rVV10 spin–orbit single point in our DFT code (108 atoms): 15 s on one H200.", "r²SCAN+rVV10 spin–orbit single point with a search for a lower electronic state in our DFT code, 5 runs (108 atoms): 23 to 67 s each on one H100."]}